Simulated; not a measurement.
{"material": "amorphous Si oxynitride with 85% N", "nominal_atomic_percent": {"N": 49.64, "O": 8.76, "Si": 41.61}, "how_its_cells_were_made": "The learned potential PET-MAD-S 1.6 cooled 6 melts of about 100 atoms (starting temperature 3700 to 4200 K) at 81 to 92 K/ps, with its pressure corrected to DFT's, to 45% of their starting temperature, and then to 300 K in a few ps. VASP, in r²SCAN+rVV10 without spin, then relaxed each glass's atoms and volume at 0 K. Springs kept the hot anions from pairing. So fast a quench leaves more disorder than a real glass has, and the composition may really crystallise or unmix.", "cell": "Number 1 of 6. One cell's values scatter about the glass's.", "atoms_in_the_cell": {"N": 50, "O": 9, "Si": 42}, "structure": {"method": "A learned potential's quench, last relaxed in r²SCAN+rVV10 by our DFT code.", "cubic_cell_side_angstrom": 10.352, "positions_angstrom": {"N": [[2.61, 9.95, 4.22], [6.26, 0.27, 3.36], [3.75, 9.99, 1.79], [5.5, 0.22, 8.21], [7.18, 5.26, 0.25], [5.9, 2.54, 7.84], [0.37, 9.02, 2.78], [5.18, 1.1, 5.84], [7.14, 2.39, 4.2], [4.61, 6.09, 6.1], [4.02, 3.48, 5.77], [3.12, 6.89, 8.37], [1.61, 2.85, 0.2], [0.4, 0.59, 7.43], [2.03, 8.01, 0.56], [5.28, 4.97, 8.53], [8.12, 0.82, 7.06], [0.6, 6.03, 2.24], [0.88, 8.34, 8.19], [5.37, 4.08, 1.31], [0.32, 3.38, 8.02], [9.29, 3.69, 5.45], [10.29, 6.02, 6.89], [4.28, 1.82, 10.27], [4.25, 8.83, 9.85], [1.42, 2.67, 5.64], [9.27, 9.64, 9.27], [1.91, 0.19, 9.79], [1.68, 5.17, 4.74], [9.67, 4.52, 0.3], [8.2, 4.49, 8.1], [10.08, 0.82, 4.69], [8.92, 6.96, 9.03], [8.64, 0.38, 1.98], [4.65, 6.56, 0.34], [7.19, 0.99, 9.85], [2.7, 4.11, 2.4], [8.09, 4.79, 2.97], [1.7, 1.35, 2.71], [6.66, 4.37, 5.85], [7.59, 2.57, 1.64], [4.32, 2.09, 3.28], [2.62, 7.2, 3.14], [9.27, 8.69, 6.35], [2.85, 2.03, 7.89], [0.1, 3.35, 2.87], [9.48, 1.84, 9.79], [4.99, 8.32, 4.57], [2.05, 7.66, 5.71], [7.95, 8.63, 3.69]], "O": [[5.01, 4.74, 3.68], [5.63, 8.13, 7.37], [5.97, 8.25, 1.99], [9.82, 6.86, 4.54], [7.21, 7.07, 5.62], [8.9, 8.08, 1.16], [2.55, 4.78, 7.26], [3.28, 9.32, 7.36], [6.83, 8.37, 9.92]], "Si": [[9.73, 4.79, 2.14], [6.42, 1.01, 7.02], [0.06, 2.65, 4.56], [8.54, 5.35, 9.6], [2.04, 5.54, 3.11], [0.63, 9.9, 8.82], [2.4, 4.06, 5.8], [8.54, 0.78, 8.77], [1.29, 7.66, 2.1], [0.8, 6.47, 5.44], [2.75, 1.79, 9.66], [8.35, 1.48, 0.66], [6.59, 4.16, 7.59], [5.1, 4.68, 5.27], [5.53, 8.06, 0.48], [3.93, 5.61, 7.62], [7.81, 3.93, 4.59], [4.28, 2.22, 6.9], [9.83, 7.51, 7.67], [5.61, 1.43, 9.41], [0.12, 3.23, 9.76], [1.53, 2.86, 1.97], [9.03, 9.12, 2.41], [5.6, 1.54, 4.28], [8.46, 8.3, 9.97], [1.01, 0.05, 3.67], [2.29, 8.03, 7.34], [9.62, 4.38, 7.06], [5.49, 5.14, 10.3], [9.55, 0.08, 6.25], [7.52, 1.35, 2.87], [4.33, 3.67, 2.58], [3.28, 7.29, 9.99], [2.9, 9.58, 0.48], [4.68, 9.17, 8.17], [6.2, 8.94, 3.43], [5.64, 7.44, 5.9], [3.29, 0.68, 2.95], [1.23, 2.1, 7.24], [3.14, 8.3, 4.39], [8.56, 7.8, 5.03], [7.08, 4.19, 1.64]]}}, "density": {"method": "The volume that VASP's r²SCAN+rVV10 gave after the learned potential's quench.", "known_error": "It was 4% from the measured density (root mean square) in 45 oxide glasses and dense films.", "g_per_cm3": 3.03}, "thermal_conductivity": {"method": "Calculated by the harmonic theory of Allen and Feldman, in r²SCAN+rVV10 without spin, by our plane-wave PAW DFT code. That relaxed the cell's atoms again at its volume, to 0.003 eV/Å, and found its force constants by perturbation theory, at 500 eV and Γ. They were interpolated to 4×4×4 wavevectors, with the long-ranged forces of the Born charges. A mode's diffusivity sums its couplings to the others by the heat flux, and we gave that sum's delta function a Gaussian's standard deviation of 1.9 meV, which is four spacings of the lower half of the modes. The modes have Bose–Einstein statistics, and the structure is frozen at every temperature. Anharmonicity, the long free paths of sound waves, any electrons' heat and a film's interfaces are left out.", "known_error": "It usually reads low, and it failed its check on films. For about 55 bulk oxide glasses at room temperature, it gave a median 0.8 of the measured value, and 0.65 to 1.1 for eight in ten. About a quarter of those were measured as diffusivities, which we multiplied by our own heat capacities. For 19 oxide and nitride films the median was 0.8 too, but that range was 0.5 to 1.6, and it predicted the changes between one laboratory's films no better than assuming none. In–Zn and In–Ga–Zn oxides read 0.45 to 0.75, and no oxide of Hf or Zr could be checked. Other temperatures are nearly unchecked, and the cold values can be much lower still, as Si₃N₄'s was at 100 K.", "cautions": ["Some of these results are doubtful; see the notes after them."], "at_300_k_w_per_m_k": 1.46, "along_x_y_and_z_at_300_k_w_per_m_k": [1.54, 1.37, 1.46], "by_temperature_w_per_m_k": {"100 K": 0.509, "150 K": 0.843, "200 K": 1.11, "250 K": 1.31, "300 K": 1.46, "400 K": 1.66, "500 K": 1.78, "600 K": 1.86}, "notes_on_the_results": {"cautions": ["In this cell, the Bragg reflections are near or over our limit for a glass, so there may be some crystalline order.", "In this cell, halving or doubling the Gaussian changes the value at 100 K by 21%."]}}, "dielectric_response": {"method": "Perturbation theory in r²SCAN+rVV10 by our DFT code, on a shifted 2×2×2 mesh, with the ions' part from the harmonic modes at Γ. One soft mode can dominate that part in a cell.", "known_error": "These weren't themselves checked against measurements. In 356 oxide cells both constants were a median 2% above those of a method in VASP, whose static constant erred by about 25% against measured oxides. That one was 1.6 to 1.8 times too high for five of nine films with much La or Zr, and only 0.4 to 0.6 of the four highest measured constants, those of Nb₂O₅, SrTa₂O₆, LaLuO₃ and a bismuth borate.", "electronic_dielectric_constant": 3.88, "static_dielectric_constant": 7.78, "mean_born_charges_e": {"N": -2.41, "O": -1.97, "Si": 3.29}}, "run_times": ["r²SCAN+rVV10 relaxation, perturbation theory with a field and Allen–Feldman sums in our DFT code (101 atoms): 363 s on 16 vCPUs (AMD EPYC)."]}